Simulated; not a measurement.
{"formula": "La6As3P2Te", "space_group": "C2/m", "property": "electric field gradients and quadrupole couplings", "method": {"name": "r²SCAN+rVV10", "program": "dft", "known_error": "In our tests on 74 crystals, 83 quadrupole couplings of various elements lay typically 10% from the measured ones, and within 25% four times in five, though small ones can be far off."}, "notes": ["The gradients are for atoms at rest. Vzz is the tensor's principal value of largest size. A coupling is the size of eQVzz/h, for the isotope's tabulated quadrupole moment Q (Stone, IAEA, INDC(NDS)-0833, 2021). A site's number counts its element's sites in the structure's order.", "Spin–orbit coupling is left out, which can move the gradients at and beside Te. In our tests it moved some heavy elements' by next to nothing, and Bi's in Bi₂Se₃ by over half."], "caution": "Some of these results are doubtful; see the notes after them.", "values": {"sites": {"La1": {"Vzz_1e21_V_per_m2": null}, "La2": {"Vzz_1e21_V_per_m2": 1.98, "asymmetry": 0.12, "isotope": "139La", "quadrupole_coupling_size_MHz": 9.86, "highest_NQR_line_MHz": 2.11}, "La3": {"Vzz_1e21_V_per_m2": -2.48, "asymmetry": 0.27, "isotope": "139La", "quadrupole_coupling_size_MHz": 12.4, "highest_NQR_line_MHz": 2.63}, "As1": {"Vzz_1e21_V_per_m2": 2.63, "asymmetry": 0.35, "Vzz_axis": "towards a neighbouring La", "isotope": "75As", "quadrupole_coupling_size_MHz": 19.8, "highest_NQR_line_MHz": 10.1}, "As2": {"Vzz_1e21_V_per_m2": -1.53, "asymmetry": 0.17, "Vzz_axis": "towards a neighbouring La", "isotope": "75As", "quadrupole_coupling_size_MHz": 11.5, "highest_NQR_line_MHz": 5.79}, "P": {"Vzz_1e21_V_per_m2": -0.2, "asymmetry": 0.38}, "Te": {"Vzz_1e21_V_per_m2": -1.14, "asymmetry": 0.4}}}, "structure": {"cell": {"a": 19.017, "b": 4.362, "c": 8.764, "beta": 103.14}, "sites": [["La", "4i", 0.1688, 0, 0.0803], ["La", "4i", 0.1733, 0, 0.5922], ["La", "4i", 0.4974, 0, 0.2324], ["As", "2a", 0, 0, 0], ["As", "4i", 0.336, 0, 0.667], ["P", "4i", 0.3329, 0, 0.1663], ["Te", "2c", 0, 0, 0.5]], "relaxed_in": "r²SCAN+rVV10", "starting_structure": "a calculated one from the Alexandria database"}, "ground_state": {"method": "r²SCAN+rVV10", "program": "dft", "energy_above_hull_meV_per_atom": 12, "magnetic_order": "none"}, "notes_on_the_results": {"notes": ["In 10²¹ V/m², Vzz comes out as +0.1 (asymmetry 0.19) at La1. That isn't given as a value, since it changes much with the k-points.", "At As2, a coarser mesh of k-points changes the gradient by 6%.", "By Löwdin's projections, As1's p orbital along the axis of Vzz holds 1.32 electrons, and the two across it 1.32 each on average; As2's p orbital along the axis of Vzz holds 1.33 electrons, and the two across it 1.33 each on average. These counts move charge from anions to cations, so they compare only between sites with like neighbours, and to about 0.03 electron. In our tests an imbalance of under 0.2 electron followed the gradient poorly.", "At La2, La3, P and Te, a coarser mesh of k-points may change the gradient by up to a quarter, or by 0.04 × 10²¹ V/m² where it is small."]}, "run_times": {"this_property": ["r²SCAN+rVV10 single point with electric field gradients, 2 runs (12 atoms): 17 s (288 k-points) and 36 s (648 k-points) on 16 vCPUs (AMD EPYC).", "r²SCAN+rVV10 single point (12 atoms, 288 k-points): 31 s on 16 vCPUs (AMD EPYC).", "Together these used 22 vCPU-minutes."]}}